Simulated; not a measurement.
{"formula": "La3Ni2Cu2Ge2Si2", "space_group": "Immm", "property": "plasma frequency and Fermi velocity", "method": {"name": "r²SCAN", "program": "The DFT code and BoltzTraP2 26.3.1", "known_error": "In our tests on 28 metals, its plasma frequencies missed the measured ones by 13% in the median and were mostly too high, most of all in the magnets Fe and FeSn, at 1.7 and 2.6 times the measured."}, "notes": ["BoltzTraP2 interpolated the bands from 1208 irreducible k-points. The sums over the Fermi surface are at 300 K, without spin–orbit coupling. The plasma frequency is Drude's, unscreened. All electrons are taken to have one mean free path λ, which isn't calculated. Correlations that make electrons heavier are left out."], "structure": {"cell": {"a": 4.181, "b": 4.249, "c": 23.974}, "sites": [["La", "2a", 0, 0, 0], ["La", "4j", 0.5, 0, 0.1513], ["Ni", "4j", 0.5, 0, 0.3995], ["Cu", "4i", 0, 0, 0.2491], ["Ge", "4i", 0, 0, 0.4461], ["Si", "4j", 0.5, 0, 0.3033]], "relaxed_in": "r²SCAN", "starting_structure": "a calculated one from the Open Quantum Materials Database"}, "values": {"plasma_frequency_eV": 3.27, "rms_fermi_velocity_1e5_m_per_s": 3.89, "resistivity_times_mean_free_path_1e-16_ohm_m2": 19.1, "lowest_plasma_frequency_eV": 2.94, "highest_plasma_frequency_eV": 3.82, "resistivity_times_mean_free_path_along_best_axis_1e-16_ohm_m2": 14.9, "resistivity_times_mean_free_path_along_worst_axis_1e-16_ohm_m2": 24.5}, "ground_state": {"method": "r²SCAN", "program": "dft", "energy_above_hull_meV_per_atom": 59, "magnetic_order": "none"}, "notes_on_the_results": {"notes": ["The plasma frequency is 3.82 eV along a, 2.98 along b and 2.94 along c, with a root mean square of 3.27. On their own k-mesh, these sums have 0.52 states per eV and atom at the Fermi level.", "The resistivity times λ is 14.9 × 10⁻¹⁶ Ω m² along a, 20.3 along b and 24.5 along c, with a harmonic mean of 19.1."]}, "run_times": {"this_property": ["r²SCAN single point with band energies, 7 runs (11 atoms, 200 k-points): from 11 s (bands at 186 k-points) to 37 s (bands at 1,208 k-points) on 16 vCPUs (AMD EPYC), summing to 2.7 min.", "BoltzTraP2, band interpolation and Boltzmann transport, 4 runs (11 atoms, 8 bands): from 3 s (82 irreducible k-points) to 11 s (1,208 irreducible k-points) on 4 vCPUs (AMD EPYC), summing to 22 s.", "Together these used 44 vCPU-minutes."]}}